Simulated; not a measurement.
{"formula": "Co7Ir3", "space_group": "C2/m", "property": "electric field gradients and quadrupole couplings", "method": {"name": "r²SCAN", "program": "dft", "known_error": "These runs use the DFT code's usual PAW data, as the ground state did."}, "notes": ["The gradients are for atoms at rest. Vzz is the tensor's principal value of largest size. A coupling is the size of eQVzz/h, for the isotope's tabulated quadrupole moment Q (Stone, IAEA, INDC(NDS)-0833, 2021). A site's number counts its element's sites in the structure's order.", "Spin–orbit coupling is left out, which can move the gradients at and beside Ir. In our tests it moved some heavy elements' by next to nothing, and Bi's in Bi₂Se₃ by over half.", "The gradients are those of the magnetic state, whose order, uneven filling of the orbitals or slight distortion can give a site a gradient or an asymmetry that the structure's symmetry forbids. Where it makes a site's atoms differ, the largest is given. An NQR line leaves out the hyperfine field of that order, which would split it.", "The remaining notes are on the crystal's structure and ground state.", "r²SCAN puts the magnetic metals Cr, Fe and Co too low in energy beside many of their compounds, so one that has been made can seem unstable, most of all where that element is among its competing phases.", "The magnetic orders were compared without spin–orbit coupling, which is strong on Ir, and can change which is lowest.", "r²SCAN can give a metal moments that are too large, or that the real one lacks, and can choose the wrong order."], "caution": "Some of these results are doubtful; see the notes after them.", "structure": {"cell": {"a": 13.174, "b": 3.662, "c": 5.169, "beta": 101.87}, "sites": [["Co", "2a", 0, 0, 0], ["Co", "4i", 0.2002, 0, 0.597], ["Co", "4i", 0.4014, 0, 0.6988], ["Co", "4i", 0.4018, 0, 0.1978], ["Ir", "2c", 0, 0, 0.5], ["Ir", "4i", 0.1974, 0, 0.1063]], "relaxed_in": "r²SCAN", "starting_structure": "a calculated one from the Alexandria database"}, "values": {"sites": {"Co1": {"Vzz_1e21_V_per_m2": 0.25, "asymmetry": 0.74, "isotope": "59Co", "quadrupole_coupling_size_MHz": 2.59, "highest_NQR_line_MHz": 0.522}, "Co2": {"Vzz_1e21_V_per_m2": 0.89, "asymmetry": 0.55, "isotope": "59Co", "quadrupole_coupling_size_MHz": 9.08, "highest_NQR_line_MHz": 1.88}, "Co3": {"Vzz_1e21_V_per_m2": -0.35, "asymmetry": 0.76, "isotope": "59Co", "quadrupole_coupling_size_MHz": 3.58, "highest_NQR_line_MHz": 0.719}, "Co4": {"Vzz_1e21_V_per_m2": 0.79, "asymmetry": 0.56, "isotope": "59Co", "quadrupole_coupling_size_MHz": 7.98, "highest_NQR_line_MHz": 1.65}, "Ir1": {"Vzz_1e21_V_per_m2": 1.49, "asymmetry": 0.44, "Vzz_axis": "towards a neighbouring Co", "isotope": "191Ir", "quadrupole_coupling_size_MHz": 29.5, "highest_NQR_line_MHz": 15.2}, "Ir2": {"Vzz_1e21_V_per_m2": 2.99, "asymmetry": 0.65, "Vzz_axis": "at 53° to its shortest bond (to Co)", "isotope": "191Ir", "quadrupole_coupling_size_MHz": 59.0, "highest_NQR_line_MHz": 31.5}}}, "ground_state": {"method": "r²SCAN", "program": "dft", "energy_above_hull_meV_per_atom": 37, "magnetic_order": "ferromagnetic"}, "notes_on_the_results": {"notes": ["By Löwdin's projections in the DFT code, Ir1's d orbitals hold 8.17 electrons, and dxy + dx²−y² − (dxz + dyz)/2 − dz² is −0.01, with z along the axis of Vzz; Ir2's d orbitals hold 8.11 electrons, and dxy + dx²−y² − (dxz + dyz)/2 − dz² is −0.06, with z along the axis of Vzz. These counts move charge from anions to cations, so they compare only between sites with like neighbours, and to about 0.03 electron. A positive imbalance makes Vzz more positive, but uneven p orbitals, which aren't counted, often outweigh it.", "The gradient at Ir1 and Ir2 is less sure than the known error says.", "At Co1, Co2, Co3 and Co4, a coarser mesh of k-points may change the gradient by up to a quarter, or by 0.04 × 10²¹ V/m² where it is small."]}, "run_times": {"this_property": ["r²SCAN single point with electric field gradients (10 atoms, 3,600 k-points, spin-polarised): 3.2 min on 16 vCPUs (Intel Xeon).", "r²SCAN single point with electric field gradients on a coarser k-mesh as a check (10 atoms, 1,600 k-points, spin-polarised): 3.4 min on 16 vCPUs (Intel Xeon).", "r²SCAN single point (10 atoms, 768 k-points, spin-polarised): 98 s on 16 vCPUs (AMD EPYC).", "Together these used 2.2 vCPU-hours."]}}